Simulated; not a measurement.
{"formula": "MgZn3O4", "space_group": "Pmn2_1", "property": "point defect", "of": {"defect": "interstitial H"}, "method": {"name": "r²SCAN supercell at one k-point, searched from several starting structures in PBEsol, relaxed in VASP, given its energies by single points in our DFT code, corrected for its size, and set against HSE06's band edges", "program": "VASP 6.6.1 for the supercells' structures, with our DFT code for their energies, our DFT code for the band edges and the permittivity, and pydefect 0.10.1 for the correction", "known_error": "Hydrogen's levels were 0.07 eV from measured ones on average in eight semiconductors, though in wide gaps it came out deep where a shallow state is also seen; formation energies were 0.5 eV off for Schottky and Frenkel pairs, nearly all in halides, and a like calculation of neutral oxygen vacancies was 0.8 eV off. All those tests but the oxygen vacancies' had VASP's energies for the supercells, and not our DFT code's. The cells weren't relaxed again in our DFT code, which would usually change the energies only slightly."}, "notes": ["Charges from +1 to −1 were calculated, in a supercell of 64 atoms whose images lie 10.0 Å apart. There, at one mean-value k-point, away from Γ, VASP relaxed twelve defect structures with PBEsol, and then, with r²SCAN, the best at each charge that the defect held. A relaxation stops, often at its first step in the second functional, once it is predicted to gain under 4 meV more in the first or 8 meV in the second, and that gain is counted. One that runs out of steps may have up to 50 meV left. The size correction (after Kumagai and Oba) uses a static permittivity of 7.6 to 8.5 by axis.", "Only its likeliest places were calculated, so a lower one may have been missed. Only the nearest neighbours are listed, so longer bonds may be left out. HSE06 often makes so wide a gap too narrow, by a few tenths of an eV or, in the widest, by over 2 eV, so levels may lie further from one edge or both than is given, and one just inside the true gap may be missed. The edges' error also passes into the formation energies of charged states, and of those with a shallow or localised carrier.", "The remaining notes are on the crystal's structure and ground state.", "The gap of an oxide of Zn, Cd, In or tetravalent Sn in r²SCAN is often half the real one."], "values": {"host_band_gap_eV": 3.2, "stable_charges": [1, 0], "transition_levels": [{"charges": "+1/0", "above_valence_band_eV": 3.15, "below_conduction_band_eV": 0.06, "kind": "shallow donor"}], "formation_energy_with_fermi_level_at_valence_band_top_eV": {"+1": -1.01, "0": 2.13, "-1": 5.7}, "formation_energy_with_fermi_level_in_mid_gap_eV": 0.59, "growth_for_these_energies": {"favours_the_defect": "most", "chemical_potentials_from_elements_at_0_K_eV": {"H": -0.71}, "in_equilibrium_with": ["H₂ gas at 1000 K and 1 bar"]}}, "structure": {"cell": {"a": 6.486, "b": 5.617, "c": 5.187}, "sites": [["Mg", "2a", 0, 0.1659, 0], ["Zn", "2a", 0, 0.8307, 0.4997], ["Zn", "4b", 0.2499, 0.3342, 0.5], ["O", "2a", 0, 0.1657, 0.6195], ["O", "2a", 0, 0.8339, 0.1175], ["O", "4b", 0.2487, 0.3326, 0.1178]], "relaxed_in": "r²SCAN", "starting_structure": "a calculated one from the Alexandria database"}, "ground_state": {"method": "r²SCAN", "program": "our DFT code", "energy_above_hull_meV_per_atom": 24, "magnetic_order": "none"}, "notes_on_the_results": {"notes": ["Aligned by the mean electrostatic potential, HSE06's valence-band top lies 0.92 eV below r²SCAN's, and its conduction-band bottom 0.34 eV above r²SCAN's, whose gap is 1.95 eV with the supercell's settings. Unless it is said below, a deep level stays put while those edges move, so its depth changes by that edge's shift.", "The formation energies and levels are from single points in our DFT code with r²SCAN, at the same k-point, on the structures that VASP relaxed: the perfect cell's and the defect's at charges of +1, 0 and −1. The elements' energies are our DFT code's too, as the chemical potentials are. The structures, the spins, the orbitals that decide which states count and the band masses are VASP's. So are r²SCAN's own gap and band edges above.", "The level (+1/0) is shallow: no deeper state of its electron was found by a search that began in PBEsol, and a hydrogen-like model with a calculated band mass of 0.27 free-electron masses binds it by roughly 0.058 eV. No negative state was found to be stable in the gap (though the crossing (+1/−1) lies only 0.15 eV inside the conduction band).", "At a charge of +1, it has 1 O at 0.98 Å.", "At a charge of −1 it or the atoms near it can rearrange, but the best such structure that was found misses being stable by 0.36 eV where it comes nearest: it has 2 Zn at 1.79 Å and 1 Mg at 1.97 Å.", "H₂ is taken as no richer than at 1000 K and 1 bar, and all else is at 0 K. Steam and hydrogen's other gaseous compounds are counted only as solids at 0 K, so in a crystal that hydrogen reduces easily the true formation energy is higher. With the Fermi level less than 1.01 eV above the valence-band top its energy is below zero, so it would form until it had pushed the Fermi level back."]}, "run_times": {"this_property": ["Our DFT code, r²SCAN single point, 5 runs: from 11 s (16 atoms, 48 k-points) to 57 s (65 atoms, 1 k-point, spin-polarised) on 4 vCPUs, summing to 2.3 min.", "Our DFT code, HSE06 single point with band energies (16 atoms, 54 k-points, bands at 1 k-point): 48 s on 16 vCPUs (AMD EPYC).", "Our DFT code, r²SCAN single point with band energies (16 atoms, 108 k-points, bands at 4 k-points): 14 s on 4 vCPUs (AMD EPYC).", "Our DFT code, r²SCAN DFPT Γ-point phonons, permittivity and Born charges with their ground state (16 atoms, 96 k-points, further k-points of its own for the field's response): 77 s on 16 vCPUs (AMD EPYC).", "pydefect, finite-size charge corrections, 12 runs: 2 s each on 4 vCPUs (AMD EPYC), summing to 24 s.", "Its runs, timed or not, include those on the perfect crystal, and any on an element, but not those behind its hull of competing phases."]}}